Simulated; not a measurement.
{"formula": "HfSiO4", "space_group": "I4_1/amd", "property": "a dopant's or impurity's charge states, levels and formation energy", "of": {"defect": "interstitial Cu"}, "series": ["Guests between the atoms in HfSiO4 (I4_1/amd)", "Cu between the atoms in different crystals"], "results": {"r²SCAN": {"method": {"name": "r²SCAN supercell at one k-point, searched from several starting structures in PBEsol, corrected for its size, and set against HSE06's band edges, with the energies of the states that are stable or nearly so from a larger supercell of 252 atoms", "program": "VASP 6.6.1 for the supercells and the alignment of the band edges, and our DFT code for the host's permittivities, gap in HSE06 and competing phases, with our own scripts for the search, the relaxations and the size correction", "known_error": "As it's run here, against 10 measured levels of interstitials (all in Si or Ge), this method was 0.08 eV off on average, or 7% of the gap (18% at worst), where guessing mid-gap is 27% off. Any that it didn't find in the gap (2) count as at its edge. That passed our mark. The tests of the method as it's run here weren't blind: the calculation, and our rules for which values count, were refined after results on those cases had been seen, though nothing was fitted to them. Formation energies were checked only for 8 interstitial 3d metals in Si, and were 0.43 eV (16%) from measured ones on average, and mostly too low.", "formation_energies": "They are VASP's, all lowered by 0.02 eV, which is our DFT code's difference from it on single points at a charge of +1, each with its own elements. That is because VASP's PAW files here are lighter. At a charge of −5 the shifted energy still lies about 0.15 eV below our DFT code's."}, "values": {"host_band_gap_in_HSE06_eV": 7.25, "stable_charges": [3, 2, 1, -1], "further_charges_may_be_stable": true, "transition_levels": [{"charges": "+3/+2", "above_valence_band_eV": 0.47, "below_conduction_band_eV": 6.77}, {"charges": "+2/+1", "above_valence_band_eV": 2.08, "below_conduction_band_eV": 5.17}, {"charges": "+1/-1", "above_valence_band_eV": 5.63, "below_conduction_band_eV": 1.61}], "formation_energy_with_fermi_level_at_valence_band_top_eV": {"+3": -2.74, "+2": -2.27, "+1": -0.19, "0": 5.92, "-1": 11.07}, "formation_energy_with_fermi_level_in_mid_gap_eV": 3.43, "growth_for_these_energies": {"favours_the_defect": "most", "chemical_potentials_from_elements_at_0_K_eV": {"Cu": 0.0}, "in_equilibrium_with": ["elemental Cu"]}, "unpaired_electrons": {"+3": 2, "+2": 1, "+1": 0, "-1": 0}, "capture_of_a_carrier": {"charge_before": -1, "captures": "hole", "zero_phonon_line_eV": 5.15, "relaxation_energy_eV": 2.35, "mean_phonon_energy_meV": 45, "huang_rhys_factor": 52.8, "classical_barrier_to_nonradiative_capture_eV": 0.83, "emission_peak_if_radiative_eV": 2.8, "emission_width_at_300_K_eV": 0.91}}, "bader_charges": {"method": "Bader's partition of r²SCAN's density in our DFT code, on VASP's structures and spins, in units of e. They are usually much smaller than formal charges.", "by_the_cell's_charge": {"+3": {"guest": 1.36, "nearest_neighbours": [{"element": "O", "count": 6, "mean_charge": -1.42, "in_the_perfect_crystal": -1.53}]}, "+2": {"guest": 1.13, "nearest_neighbours": [{"element": "O", "count": 5, "mean_charge": -1.48, "in_the_perfect_crystal": -1.53}]}, "+1": {"guest": 0.68, "nearest_neighbours": [{"element": "O", "count": 4, "mean_charge": -1.51, "in_the_perfect_crystal": -1.53}]}, "−1": {"guest": -0.08, "nearest_neighbours": [{"element": "Hf", "count": 1, "mean_charge": 2.63, "in_the_perfect_crystal": 2.81}, {"element": "Si", "count": 1, "mean_charge": 2.85, "in_the_perfect_crystal": 3.32}, {"element": "O", "count": 4, "mean_charge": -1.53, "in_the_perfect_crystal": -1.53}]}, "−3": {"guest": 0.0, "nearest_neighbours": [{"element": "Si", "count": 1, "mean_charge": 2.79, "in_the_perfect_crystal": 3.32}, {"element": "O", "count": 3, "mean_charge": -1.45, "in_the_perfect_crystal": -1.53}]}, "−4": {"guest": 0.03, "nearest_neighbours": [{"element": "Si", "count": 1, "mean_charge": 2.51, "in_the_perfect_crystal": 3.32}, {"element": "O", "count": 3, "mean_charge": -1.45, "in_the_perfect_crystal": -1.53}]}, "−5": {"guest": 0.02, "nearest_neighbours": [{"element": "Si", "count": 1, "mean_charge": 2.15, "in_the_perfect_crystal": 3.32}, {"element": "O", "count": 3, "mean_charge": -1.46, "in_the_perfect_crystal": -1.53}]}}}, "second_code": {"method": "Our DFT code repeated the stable states in r²SCAN as single points on VASP's structures and spins, with its own PAW files and its own energies of the elements. It then searched each for a lower electronic state, with the spin free and the atoms held. The structures, the band edges, any change in a larger supercell and any hydrogen-like estimate are taken from the first calculation, so those aren't checked.", "levels_above_valence_band": {"(+3/+2)": {"VASP_eV": 0.47, "dft_eV": 0.54, "difference_as_percent_of_the_gap": 0.9}, "(+2/+1)": {"VASP_eV": 2.08, "dft_eV": 2.16, "difference_as_percent_of_the_gap": 1.1}, "(+1/−1)": {"VASP_eV": 5.63, "dft_eV": 5.67, "difference_as_percent_of_the_gap": 0.5}}, "formation_energy_from_the_elements_in_mid_gap": {"VASP_eV": 3.46, "dft_eV": 3.43, "difference_as_percent": -0.6}, "search_by_charge": {"+3": "It found no state more than 0.05 eV lower.", "+2": "It found no state more than 0.05 eV lower.", "+1": "It found no state more than 0.05 eV lower.", "−1": "It found no state more than 0.05 eV lower.", "−3": "It found no state more than 0.05 eV lower.", "−4": "It found no state more than 0.05 eV lower.", "−5": "It found no state more than 0.05 eV lower."}}, "g0w0": {"method": "Our DFT code ran G₀W₀ from r²SCAN, without spin–orbit coupling, on the host's own cell, with a k-mesh of 3×3×3, and on the defect's closed shells, with the supercell's 96 sites and one k-point. A closed shell's quasiparticle gives the level with the atoms held, and our own code corrects that for the cell's size, taking its charge as a point. VASP's energy of the relaxation that follows is added where an electron leaves, and subtracted where one arrives. A level that takes several electrons at once is the mean of its steps. These levels weren't converged in the cell's size or checked against measurements, and a d or f level can depend strongly on the functional from which G₀W₀ starts.", "host's_gap_eV": 8.12, "levels": {"(+2/+1)": {"r²SCAN's_level_as_percent_of_HSE06's_gap": 29, "G₀W₀'s_level_above_its_valence_band_eV": 2.59, "as_percent_of_its_gap": 32, "steps": [{"from_charge": 1, "to_charge": 2, "G₀W₀'s_level_with_the_atoms_held_eV": 1.34, "r²SCAN's_relaxation_energy_eV": 1.3, "change_in_a_larger_supercell_eV": -0.05}]}, "(+1/−1)": {"r²SCAN's_level_as_percent_of_HSE06's_gap": 78, "G₀W₀'s_level_above_its_valence_band_eV": 6.24, "as_percent_of_its_gap": 77, "steps": [{"from_charge": 1, "to_charge": 0, "G₀W₀'s_level_with_the_atoms_held_eV": 7.63, "r²SCAN's_relaxation_energy_eV": 0.68, "change_in_a_larger_supercell_eV": -0.02}, {"from_charge": -1, "to_charge": 0, "G₀W₀'s_level_with_the_atoms_held_eV": 3.14, "r²SCAN's_relaxation_energy_eV": 2.35, "change_in_a_larger_supercell_eV": 0.07}]}}}}, "HSE06": {"method": {"name": "HSE06 supercell at one k-point, with the atoms relaxed from where r²SCAN left them after a search in PBEsol, and corrected for its size, with r²SCAN's changes of energy in a larger supercell of 252 atoms", "program": "Our DFT code, after the semilocal runs in VASP 6.6.1, with our own scripts for the search, the relaxations and the size correction", "known_error": "As it's run here, against 9 measured levels of interstitials (all in Si or Ge), this method was 0.13 eV off on average, or 12% of the gap (28% at worst), where guessing mid-gap is 26% off. Any that it didn't find in the gap (2) count as at its edge. That missed our pass mark, since it lacked over a fifth of the levels. It gave no value for 1 more. The tests of the method as it's run here weren't blind: the calculation, and our rules for which values count, were refined after results on those cases had been seen, though nothing was fitted to them."}, "values": {"host_band_gap_eV": 7.25, "stable_charges": [3, 2, 1, -1], "further_charges_may_be_stable": true, "transition_levels": [{"charges": "+3/+2", "above_valence_band_eV": 0.06, "below_conduction_band_eV": 7.18}, {"charges": "+2/+1", "above_valence_band_eV": 2.15, "below_conduction_band_eV": 5.1}, {"charges": "+1/-1", "above_valence_band_eV": 5.8, "below_conduction_band_eV": 1.45}], "capture_of_a_carrier": {"charge_before": 2, "captures": "electron", "zero_phonon_line_eV": 5.1, "relaxation_energy_eV": 1.45, "mean_phonon_energy_meV": 70, "huang_rhys_factor": null, "classical_barrier_to_nonradiative_capture_eV": 2.29, "emission_peak_if_radiative_eV": 3.65, "emission_width_at_300_K_eV": 0.8}}}, "DD-RSH-CAM": {"method": {"name": "DD-RSH-CAM supercell at one k-point, with the atoms relaxed from where r²SCAN left them after a search in PBEsol, and corrected for its size, with r²SCAN's changes of energy in a larger supercell of 252 atoms", "program": "Our DFT code, after the semilocal runs in VASP 6.6.1, with our own scripts for the search, the relaxations and the size correction", "known_error": "As it's run here, against 9 measured levels of interstitials (all in Si or Ge), this method was 0.23 eV off on average, or 20% of the gap (54% at worst), and mostly too high, where guessing mid-gap is 26% off. Any that it didn't find in the gap (2) count as at its edge. That missed our pass mark, since it lacked over a fifth of the levels. It gave no value for 1 more. The tests of the method as it's run here weren't blind: the calculation, and our rules for which values count, were refined after results on those cases had been seen, though nothing was fitted to them."}, "values": {"host_band_gap_eV": 8.89, "stable_charges": [3, 2, 1, -1], "further_charges_may_be_stable": true, "transition_levels": [{"charges": "+3/+2", "above_valence_band_eV": 0.8, "below_conduction_band_eV": 8.09}, {"charges": "+2/+1", "above_valence_band_eV": 4.11, "below_conduction_band_eV": 4.78}, {"charges": "+1/-1", "above_valence_band_eV": 7.18, "below_conduction_band_eV": 1.72}], "capture_of_a_carrier": {"charge_before": 2, "captures": "electron", "zero_phonon_line_eV": 4.78, "relaxation_energy_eV": 1.46, "mean_phonon_energy_meV": 73, "huang_rhys_factor": null, "classical_barrier_to_nonradiative_capture_eV": 1.9, "emission_peak_if_radiative_eV": 3.33, "emission_width_at_300_K_eV": 0.81}}}}, "agreement": "The functionals r²SCAN, HSE06 and DD-RSH-CAM agree that this defect can turn positive (a donor level) or negative (an acceptor level), and that it is stable at a charge of +3, +2, +1 and −1. A level counts here however deep it is, and needn't dope the crystal. Further charges may be stable in each. Of the levels that can be compared, (+2/+1) differs most: r²SCAN, HSE06 and DD-RSH-CAM put it 29%, 30% and 46% of the way up their gaps, and differ by 17% of the gap. These results aren't independent: the hybrids start from r²SCAN's structures and spins, or from each other's, and try no other charge, and r²SCAN takes HSE06's band edges.", "formation_energy_from_the_elements_in_mid_gap": {"about": "The guest comes from its element at 0 K, and any atom that it replaces returns to its own, so no compound limits their chemical potentials. The Fermi level is in the middle of HSE06's gap, and each method has its own lowest charge there. The elements have r²SCAN's structures and magnetic orders in each method, but for weak moments and moves worth under 0.05 eV, and any change that r²SCAN found in a larger supercell is added in each. Unless it's noted otherwise, the r²SCAN and rev-vdW-DF2 values are VASP's, shifted by our DFT code's difference from it on single points in r²SCAN. The HSE06 value comes from the same code and supercells as its levels, with no dispersion forces. The rev-vdW-DF2 value comes from single points in VASP on r²SCAN's structures and spins, at each charge within 0.5 eV of the lowest in r²SCAN. HSE06's and rev-vdW-DF2's formation energies haven't been checked against measurements.", "r²SCAN": {"program": "VASP, shifted towards our DFT code", "charge": 1, "energy_eV": 3.43}, "HSE06": {"program": "our DFT code", "charge": 1, "energy_eV": 3.27, "by_charge_with_fermi_level_at_valence_band_top_eV": {"+3": -2.57, "+2": -2.51, "+1": -0.36, "−1": 11.24}}, "rev-vdW-DF2": {"program": "VASP, shifted towards our DFT code", "charge": 1, "energy_eV": 3.44}, "agreement": {"on_the_sign": "they agree", "spread_eV": 0.17, "spread_as_percent_of_the_mean_size": 5}}, "explaining_quantities": {"about": "These are for the first supercell, and the charges that came out stable, except those whose energy is only an estimate. Each functional relaxes from the last one's structure, and stops once it's predicted to gain under 8 meV more (16 in r²SCAN, after its first step), so distances may be a few hundredths of an Å off its own minimum, or still the last one's. One k-point can split bonds that should be equal, by as much as 6% for a soft centre in a narrow gap, and so a splitting of that size doesn't show a real distortion. A guest's move off its site may be false too. Orbitals are Kohn–Sham ones at the supercell's one k-point, which misses the band edges, and count from that functional's own valence-band top with no correction for the cell's charge, so they aren't transition levels. The nearest atoms needn't all be bonded.", "host_band_edges_on_r²SCAN's_structure_with_the_mean_potentials_aligned": {"r²SCAN": {"valence_band_top_eV": 0.0, "conduction_band_bottom_eV": 5.95}, "HSE06": {"valence_band_top_eV": -0.82, "conduction_band_bottom_eV": 6.43}}, "host_static_permittivity_in_r²SCAN_principal_values": [11.6, 11.6, 11.6], "r²SCAN": {"moments_and_shares": "within VASP's atomic spheres", "by_charge": {"+3": {"nearest_atoms_Å": {"O": [1.9, 1.9, 2.0, 2.01, 2.04, 2.04]}, "largest_move_of_a_host_atom_Å": 0.39, "the_cell's_moment_μB": 2, "moment_on_the_guest_μB": 0.88, "highest_filled_orbital": {"eV": -0.12, "percent_on_the_guest": 1}, "lowest_empty_orbital": {"eV": 0.42, "percent_on_the_guest": 52}}, "+2": {"nearest_atoms_Å": {"O": [1.86, 1.87, 2.1, 2.13, 2.16, 2.29]}, "largest_move_of_a_host_atom_Å": 0.23, "the_cell's_moment_μB": 1, "moment_on_the_guest_μB": 0.61, "highest_filled_orbital": {"eV": 0.41, "percent_on_the_guest": 61}, "lowest_empty_orbital": {"eV": 1.72, "percent_on_the_guest": 67}}, "+1": {"no_atom_moved_in_this_functional": true, "nearest_atoms_Å": {"O": [1.94, 1.96, 1.99, 2.07], "Si": [2.39]}, "largest_move_of_a_host_atom_Å": 0.17, "the_cell's_moment_μB": 0, "highest_filled_orbital": {"eV": 1.67, "percent_on_the_guest": 79}, "lowest_empty_orbital": {"eV": 5.78, "percent_on_the_guest": 3}}, "-1": {"nearest_atoms_Å": {"O": [2.08, 2.1, 2.22, 2.52], "Si": [2.22, 2.56], "Hf": [2.48]}, "largest_move_of_a_host_atom_Å": 1.38, "the_cell's_moment_μB": 0, "highest_filled_orbital": {"eV": 2.41, "percent_on_the_guest": 34}, "lowest_empty_orbital": {"eV": 5.69, "percent_on_the_guest": 8}}, "-3": {"is_settled": false, "nearest_atoms_Å": {"O": [1.96, 2.04, 2.23], "Si": [2.25]}, "largest_move_of_a_host_atom_Å": 1.33, "the_cell's_moment_μB": 0, "highest_filled_orbital": {"eV": 2.81, "percent_on_the_guest": 11}, "lowest_empty_orbital": {"eV": 5.71, "percent_on_the_guest": 10}}, "-4": {"is_settled": false, "nearest_atoms_Å": {"O": [1.94, 2.0, 2.25], "Si": [2.27]}, "largest_move_of_a_host_atom_Å": 1.32, "the_cell's_moment_μB": 1, "moment_on_the_guest_μB": 0.07, "highest_filled_orbital": {"eV": 4.44, "percent_on_the_guest": 15}, "lowest_empty_orbital": {"eV": 5.42, "percent_on_the_guest": 12}}, "-5": {"is_settled": false, "nearest_atoms_Å": {"O": [1.93, 1.99, 2.28], "Si": [2.3]}, "largest_move_of_a_host_atom_Å": 1.35, "the_cell's_moment_μB": 0, "highest_filled_orbital": {"eV": 4.32, "percent_on_the_guest": 16}, "lowest_empty_orbital": {"eV": 5.89, "percent_on_the_guest": 0}}}}, "HSE06": {"moments_and_shares": "Hirshfeld's and Voronoi's, in our DFT code", "by_charge": {"+3": {"nearest_atoms_Å": {"O": [1.89, 1.89, 1.99, 1.99, 1.99, 1.99]}, "largest_move_of_a_host_atom_Å": 0.42, "the_cell's_moment_μB": 2, "moment_on_the_guest_μB": 1.02, "highest_filled_orbital": {"eV": -0.12, "percent_on_the_guest": 0}, "lowest_empty_orbital": {"eV": 1.87, "percent_on_the_guest": 51}}, "+2": {"nearest_atoms_Å": {"O": [1.85, 1.86, 2.09, 2.12, 2.15, 2.27]}, "largest_move_of_a_host_atom_Å": 0.24, "the_cell's_moment_μB": 1, "moment_on_the_guest_μB": 0.7, "highest_filled_orbital": {"eV": -0.06, "percent_on_the_guest": 12}, "lowest_empty_orbital": {"eV": 3.69, "percent_on_the_guest": 67}}, "+1": {"nearest_atoms_Å": {"O": [1.94, 1.96, 2.0, 2.07], "Si": [2.4]}, "largest_move_of_a_host_atom_Å": 0.17, "the_cell's_moment_μB": 0, "highest_filled_orbital": {"eV": 1.38, "percent_on_the_guest": 66}, "lowest_empty_orbital": {"eV": 7.07, "percent_on_the_guest": 3}}, "-1": {"nearest_atoms_Å": {"O": [2.07, 2.1, 2.2, 2.52], "Si": [2.24, 2.53], "Hf": [2.5]}, "largest_move_of_a_host_atom_Å": 1.4, "the_cell's_moment_μB": 0, "highest_filled_orbital": {"eV": 2.9, "percent_on_the_guest": 29}, "lowest_empty_orbital": {"eV": 6.91, "percent_on_the_guest": 9}}, "-3": {"is_settled": false, "nearest_atoms_Å": {"O": [1.96, 2.04, 2.22], "Si": [2.27]}, "largest_move_of_a_host_atom_Å": 1.34, "the_cell's_moment_μB": 0, "highest_filled_orbital": {"eV": 3.17, "percent_on_the_guest": 11}, "lowest_empty_orbital": {"eV": 6.92, "percent_on_the_guest": 9}}, "-4": {"is_settled": false, "nearest_atoms_Å": {"O": [1.93, 2.0, 2.26], "Si": [2.29]}, "largest_move_of_a_host_atom_Å": 1.33, "the_cell's_moment_μB": 1, "moment_on_the_guest_μB": 0.09, "highest_filled_orbital": {"eV": 4.98, "percent_on_the_guest": 11}, "lowest_empty_orbital": {"eV": 6.56, "percent_on_the_guest": 10}}, "-5": {"is_settled": false, "nearest_atoms_Å": {"O": [1.92, 1.99, 2.29], "Si": [2.33]}, "largest_move_of_a_host_atom_Å": 1.36, "the_cell's_moment_μB": 0, "highest_filled_orbital": {"eV": 4.9, "percent_on_the_guest": 12}, "lowest_empty_orbital": {"eV": 7.17, "percent_on_the_guest": 0}}}}, "DD-RSH-CAM": {"moments_and_shares": "Hirshfeld's and Voronoi's, in our DFT code", "by_charge": {"+3": {"nearest_atoms_Å": {"O": [1.87, 1.87, 1.96, 1.95, 1.97, 1.97]}, "largest_move_of_a_host_atom_Å": 0.45, "the_cell's_moment_μB": 2, "moment_on_the_guest_μB": 1.3, "highest_filled_orbital": {"eV": -0.11, "percent_on_the_guest": 0}, "lowest_empty_orbital": {"eV": 4.96, "percent_on_the_guest": 65}}, "+2": {"nearest_atoms_Å": {"O": [1.85, 1.86, 2.1, 2.12, 2.13, 2.25]}, "largest_move_of_a_host_atom_Å": 0.24, "the_cell's_moment_μB": 1, "moment_on_the_guest_μB": 0.84, "highest_filled_orbital": {"eV": -0.09, "percent_on_the_guest": 0}, "lowest_empty_orbital": {"eV": 7.75, "percent_on_the_guest": 67}}, "+1": {"nearest_atoms_Å": {"O": [1.94, 1.96, 2.0, 2.06], "Si": [2.4]}, "largest_move_of_a_host_atom_Å": 0.17, "the_cell's_moment_μB": 0, "highest_filled_orbital": {"eV": 0.91, "percent_on_the_guest": 54}, "lowest_empty_orbital": {"eV": 8.71, "percent_on_the_guest": 3}}, "-1": {"nearest_atoms_Å": {"O": [2.07, 2.11, 2.21, 2.52], "Si": [2.24, 2.54], "Hf": [2.5]}, "largest_move_of_a_host_atom_Å": 1.42, "the_cell's_moment_μB": 0, "highest_filled_orbital": {"eV": 3.5, "percent_on_the_guest": 29}, "lowest_empty_orbital": {"eV": 8.55, "percent_on_the_guest": 9}}, "-3": {"is_settled": false, "nearest_atoms_Å": {"O": [1.97, 2.06, 2.23], "Si": [2.29]}, "largest_move_of_a_host_atom_Å": 1.35, "the_cell's_moment_μB": 0, "highest_filled_orbital": {"eV": 3.73, "percent_on_the_guest": 15}, "lowest_empty_orbital": {"eV": 8.57, "percent_on_the_guest": 8}}, "-5": {"is_settled": false, "nearest_atoms_Å": {"O": [1.93, 1.99, 2.28], "Si": [2.37]}, "largest_move_of_a_host_atom_Å": 1.37, "the_cell's_moment_μB": 0, "highest_filled_orbital": {"eV": 5.64, "percent_on_the_guest": 11}, "lowest_empty_orbital": {"eV": 8.82, "percent_on_the_guest": 0}}}}}, "structure": {"host": {"relaxed_in": "r²SCAN", "relaxed_by": "our DFT code", "origin_choice": 2, "cell": {"a": 6.581, "c": 5.971}, "sites": [["Hf", "4a", 0, 0.75, 0.125], ["Si", "4b", 0, 0.25, 0.375], ["O", "16h", 0, 0.0654, 0.1948]], "starting_structure": "a measured one from the Crystallography Open Database"}, "defect_in_r²SCAN": {"supercell_vectors_Å": [[6.581, -6.581, 5.971], [6.581, 6.581, 5.971], [-6.581, -6.581, 5.971]], "the_16_nearest_atoms_from_the_guest_by_charge_Å": {"+3": [["O", 1.85, 0.28, 0.3], ["O", -1.86, 0.28, -0.3], ["O", 0.39, -1.61, -1.13], ["O", -0.4, -1.61, 1.14], ["O", -0.35, 1.34, 1.49], ["O", 0.35, 1.34, -1.5], ["Si", 1.8, 1.6, -0.74], ["Si", -1.8, 1.6, 0.75], ["Hf", -1.82, -1.92, -0.82], ["Hf", 1.82, -1.92, 0.83], ["O", -1.68, -0.58, -2.62], ["O", 1.68, -0.58, 2.63], ["Hf", -1.73, 1.54, -2.27], ["Hf", 1.73, 1.54, 2.28], ["Si", 1.65, -1.74, -2.23], ["Si", -1.66, -1.73, 2.24]], "+2": [["O", 1.83, 0.24, 0.22], ["O", -1.82, 0.23, -0.34], ["O", -0.4, 1.36, 1.55], ["O", 0.41, -1.72, -1.19], ["O", -0.42, -1.82, 1.09], ["O", 0.42, 1.41, -1.75], ["Si", -1.79, 1.55, 0.7], ["Si", 1.77, 1.56, -0.84], ["Hf", 1.77, -1.98, 0.74], ["Hf", -1.77, -1.97, -0.85], ["O", 1.65, -0.63, 2.56], ["Hf", 1.71, 1.49, 2.22], ["O", 1.73, 2.69, 0.3], ["O", -1.66, -0.63, -2.68], ["O", -1.74, 2.69, -0.42], ["Hf", -1.7, 1.48, -2.34]], "+1": [["O", -0.34, -1.88, 0.35], ["O", 1.85, 0.34, -0.56], ["O", -0.4, 1.7, 0.95], ["O", -1.67, 0.4, -1.17], ["Si", -1.69, 1.69, -0.11], ["O", 1.75, -0.5, 1.78], ["Hf", 1.83, -1.82, -0.11], ["O", 0.51, -1.72, -1.99], ["Si", -1.6, -1.75, 1.41], ["Hf", 1.78, 1.62, 1.42], ["Si", 1.75, 1.6, -1.62], ["Hf", -1.6, -1.76, -1.63], ["O", -1.56, -0.49, 2.43], ["O", 0.5, 1.57, -2.65], ["O", -2.77, -1.73, 0.29], ["O", 1.74, 2.78, -0.5]], "-1": [["O", -0.25, 1.94, 0.7], ["O", 1.84, 0.66, -0.77], ["Si", -1.27, -1.5, 1.04], ["O", -1.5, 0.79, -1.44], ["Hf", 1.9, -1.55, -0.34], ["O", 1.97, -0.18, 1.56], ["Si", -1.52, 2.03, -0.36], ["O", -1.49, -0.22, 2.26], ["O", 0.64, -1.48, -2.22], ["Hf", -1.46, -1.51, -1.8], ["O", -0.58, -2.71, -0.08], ["Hf", 1.9, 1.9, 1.17], ["O", -2.66, -1.39, 0.09], ["Si", 1.87, 1.9, -1.84], ["O", -2.68, 1.96, 0.75], ["O", 0.65, 1.92, -2.9]], "-3, not settled": [["O", 1.7, 0.08, 0.98], ["O", 0.59, -1.34, -1.42], ["O", 0.48, 2.06, -0.69], ["Si", -1.64, -1.05, 1.12], ["Hf", -1.66, 2.0, -0.21], ["Hf", -1.64, -1.26, -1.71], ["O", -0.42, -1.3, 2.35], ["O", -0.36, 2.19, 1.67], ["O", -1.64, 0.83, -2.13], ["O", -2.84, -0.33, 0.01], ["O", -1.57, -2.46, 0.18], ["Si", 1.85, -2.18, -0.68], ["Hf", 1.72, 2.04, 1.3], ["O", 1.76, -2.46, 0.92], ["Si", 1.73, 2.1, -1.74], ["Hf", 1.67, -1.17, 2.64]], "-4, not settled": [["O", 1.63, 0.16, 1.05], ["O", 0.52, -1.34, -1.4], ["O", 0.36, 2.14, -0.61], ["Si", -1.72, -0.87, 1.2], ["Hf", -1.78, 1.78, 0.0], ["Hf", -1.74, -1.16, -1.62], ["O", -0.51, -1.22, 2.43], ["Si", 1.78, -2.13, -0.63], ["O", -1.67, -2.34, 0.26], ["O", -1.78, 0.93, -2.1], ["O", -0.47, 2.28, 1.78], ["O", -2.95, -0.22, 0.04], ["Hf", 1.59, 2.11, 1.36], ["O", 1.66, -2.39, 0.98], ["Si", 1.6, 2.18, -1.67], ["Hf", 1.58, -1.09, 2.71]], "-5, not settled": [["O", 1.59, 0.17, 1.09], ["O", 0.48, -1.36, -1.37], ["O", 0.32, 2.19, -0.57], ["Si", -1.76, -0.69, 1.3], ["Hf", -1.83, 1.72, 0.11], ["Hf", -1.8, -1.13, -1.54], ["O", -0.56, -1.18, 2.5], ["Si", 1.75, -2.13, -0.6], ["O", -1.71, -2.27, 0.32], ["O", -1.83, 0.95, -2.05], ["Hf", 1.52, 2.14, 1.39], ["O", -0.5, 2.36, 1.82], ["O", -3.02, -0.2, 0.05], ["O", 1.62, -2.38, 1.01], ["Si", 1.55, 2.2, -1.63], ["O", 1.57, 0.99, -2.72]]}}}, "notes": {"on all the methods": ["Charges from +3 to −5 were calculated, in a supercell of 96 atoms whose images lie 11.1 Å apart. There, at one mean-value k-point, away from Γ, VASP relaxed 128 defect structures with PBEsol, and then, with r²SCAN, the best at each charge that the defect held. A relaxation stops, often at its first step in the second functional, once it is predicted to gain under 4 meV more in the first or 8 meV in the second (16 after its first step), and that gain is counted. One that runs out of steps may have up to 50 meV left. The size correction (after Kumagai and Oba) uses a static permittivity of 11.6. Of the structures in PBEsol, 72 began from random places, at charges of +3, +2, +1, −1, −2, −3, −4 and −5. Where PBEsol left other forms near the best there, the lowest few were relaxed in r²SCAN too. Last, 14 in PBEsol began from the best structure of a nearby charge, which led to a lower state at a charge of 0. That stage, with its finds carried to nearby charges, lowered the first supercell's own state by 0.07 eV at 0, 0.58 eV at −3, 0.59 eV at −4 and 0.35 eV at −5. Afterwards the best structure was relaxed again in r²SCAN with another net moment: 2 μB at +3. Such starting structures were picked by the spins that a hybrid or a second code had found in a first pass, by close d orbitals, or by the next charge's new spin. That gave a lower state, in the first supercell by 0.23 eV at +3 (from 0 to 2 μB).", "Only its likeliest places and some random ones were calculated, so a lower one may have been missed.", "A guest that takes a host atom's site, and leaves that atom between the others, can count as this defect too, but the search often misses such forms. The values aren't compared with those of the two as separate defects, which may cost less.", "Only the nearest neighbours are listed, so longer bonds may be left out.", "Every value leaves out spin–orbit coupling, which in r²SCAN hardly changes the host's gap.", "The host was relaxed with its symmetry kept. On a coarser k-mesh that both codes took, VASP's gap with the supercell's PAW files differs from our DFT code's in HSE06 by −0.108 eV (−1.5%), and in DD-RSH-CAM by −0.195 eV (−2.2%). The conduction-band bottom is set by our DFT code's gap, so depths below it from VASP's cells would change by as much against VASP's own.", "DD-RSH-CAM's share of exact exchange comes from the electronic permittivity in r²SCAN, and wasn't made self-consistent. Fitted to the screening in the random-phase approximation on r²SCAN's bands, its inverse range is 1.49 Å⁻¹.", "The search can still miss a lower structure. In 91 settled defects of a random sample, twelve further random starting structures at each charge that they held lowered the least energy at some Fermi level by over 0.1 eV in 11, in r²SCAN's first supercell. The median of those falls was 0.4 eV (17% of the gap), and the largest 1.9 eV. Counting unstable charges too, 27 of 424 states fell by over 0.1 eV. This record's values include no such further random structures.", "At a charge of 0 and −5, the search's last stage replaced its earlier state, for a gain of under 0.5 eV. That earlier state could still be the lower in a larger supercell or a hybrid.", "To scale any error here, 0.1 eV is 1.4% of this crystal's gap in HSE06. The tests and other runs of ours that the methods' notes cite mostly used earlier builds of the programs."], "on r²SCAN": ["Aligned by the mean electrostatic potential, HSE06's valence-band top lies 0.82 eV below r²SCAN's, and its conduction-band bottom 0.48 eV above r²SCAN's, whose gap is 5.95 eV with the supercell's settings. Unless it is said below, a deep level stays put while those edges move, so its depth changes by that edge's shift.", "With r²SCAN, VASP also relaxed the states that are stable or nearly so in a larger supercell, of 252 atoms whose images lie 14.5 Å apart, and corrected them likewise. That changed their energies by +0.04 eV at +3, +0.02 eV at +2, −0.03 eV at +1, −0.05 eV at 0, +0.02 eV at −1, +0.02 eV at −2, +0.19 eV at −3, +0.26 eV at −4 and +0.19 eV at −5. The results include those changes, while the structures and the relaxation that follows a capture are the first cell's. Any other charge takes the change of the nearest one that was repeated. Counting from the valence-band top, the first cell alone gave (+3/+2) at 0.48 eV; (+2/+1) at 2.13 eV; (+1/−1) at 5.61 eV; (−1/−3) at 6.31 eV; (−3/−4) at 6.86 eV; (−4/−5) at 7.03 eV. Not all of that is settled.", "The level (+1/−1) takes more than one electron at once (negative U), and there the charge 0 lies 0.48 eV higher.", "At a charge of +1, it has 4 O at 1.94 to 2.07 Å. At a charge of +2, with one unpaired electron and 62% of the atoms' spin on one Cu, it has 5 O at 1.86 to 2.16 Å. At a charge of +3, with two unpaired electrons and 46% of the atoms' spin on one Cu, it has 6 O at 1.90 to 2.04 Å. At a charge of −1, it has 4 O at 2.08 to 2.52 Å, 1 Si at 2.22 Å and 1 Hf at 2.48 Å, and one O atom has moved 1.4 Å away from it. At a charge of −3, it has 3 O at 1.96 to 2.23 Å and 1 Si at 2.25 Å, and one O atom has moved 1.3 Å away from it.", "At a charge of −1 the defect can capture a hole from the valence-band top, which frees 5.15 eV. The atoms then move, by 8.1 amu^½ Å in mass-weighted distance, and give 2.35 eV to phonons, so the emission peaks at 2.80 eV. Of that relaxation, 0.34 eV is the correction for the cell's size, mostly for the ions' polarisation beyond it. The motion and its forces are only those within the cell. By the forces that set off that motion, the phonons' mean energy is 45 meV, and so the Huang–Rhys factor is 53. That makes the band 0.76 eV wide at half its height in the cold, and 0.91 eV at 300 K. The two states' parabolas cross 0.83 eV up, which is the classical barrier to capture without light. Any error in HSE06's gap passes into these energies. This capture is at the level (0/−1), 5.15 eV above the valence-band top and 2.10 eV below the conduction-band bottom. That isn't among the levels above, since the state at a charge of 0 misses being stable by 0.48 eV where it comes nearest. In that state, with one unpaired electron and 73% of the atoms' spin on two Hf and one Cu, it has 4 O at 1.97 to 2.36 Å. Stiff modes rule the phonons' mean energy, so the Huang–Rhys factor is a lower bound. This isn't the light of a transition within Cu's own d or f shells, which wasn't calculated. The hole is taken from its band's edge, though by this method it first traps itself in this crystal, by 0.36 eV, which would lower the zero-phonon line by as much. In our tests of an earlier version of this method in GaN, emission peaks were 0.15 to 0.9 eV too low, or 4 to 26% of its gap.", "At a charge of +3 at least one starting structure didn't settle, or moved atoms too far out for this cell, and is left out. Where Cu has a partly filled d or f shell, its levels are less sure, since r²SCAN misplaces such a shell. At a charge of −5 the correction for the cell's size is 2.3 eV. It takes the charge as a point, and hasn't been tested here at so high a charge, so what rests on that state is less sure than usual. The search stops at a charge of −5, though the defect may have room for more electrons. So a level may be missing, and the formation energy too high where the Fermi level is high.", "A charge more negative than −1 would be unusual for this defect, and isn't counted. Its last electrons may be trapped on the host's atoms beside it. Whether a charge more negative than −1 is stable isn't known, since that turns on an energy that this method can't give.", "These numbers aren't settled, and are only for information. With the Fermi level at the valence-band top, the formation energy came out at 17.73 eV at a charge of −2, 23.86 eV at −3, 30.79 eV at −4 and 37.75 eV at −5. Counted from the valence-band top, the runs put the level (−1/−3) at 6.39 eV, the level (−3/−4) at 6.93 eV and the level (−4/−5) at 6.96 eV.", "With the Fermi level less than 1.13 eV above the valence-band top its energy is below zero, so it would form until it had pushed the Fermi level back.", "The size correction reaches 1.8 eV in the first supercell, so the energy at a charge of +3 is less sure. The level (+3/+2) lies inside r²SCAN's own valence band, and would leave the gap if it moved with that edge to HSE06's. By this method, the last hole at a charge of +3 is bound hardly more deeply, if at all, than one that traps itself in the perfect crystal, which gains 0.36 eV with its self-interaction avoided. So it may belong or pass to the host, and that charge may not be stable. HSE06 often makes so wide a gap too narrow, by a few tenths of an eV or, in the widest, by over 2 eV, so levels may lie further from one edge or both than is given, and one just inside the true gap may be missed. The edges' error also passes into the formation energies of charged states, and of those with a shallow or localised carrier.", "The chemical potentials rest on energies at 0 K in r²SCAN, by our DFT code, of the elements, the host and any competing phases, each relaxed within its symmetry and searched for lower magnetic states in small cells. Those phases were picked from lists of known and predicted crystals by earlier calculations and learned potentials' estimates, so one may have been missed. Unmeasured cells that seem to be only the host with a little of the guest weren't counted."], "on HSE06": ["Our DFT code then relaxed the perfect cell and ten of the defect's structures in HSE06, on the same lattice. The perfect cell's atoms moved by up to 0.01 Å, which gained 0.07 eV, and the defect's structures were given the same moves beforehand. The valence-band top and the gap of 7.24 eV are HSE06's by our DFT code for the crystal's own cell, whose atoms were relaxed likewise, but on a k-mesh and with its symmetry kept. That hardly changed the gap.", "The study in r²SCAN has these doubts. A charge more negative than −1 would be unusual for this defect, and isn't counted. Its last electrons may be trapped on the host's atoms beside it. Whether a charge more negative than −1 is stable isn't known, since that turns on an energy that this method can't give. The hybrid started only from its structures, so a level beside a charge of −3 isn't settled here either.", "At each structure's end our DFT code searched for a lower electronic state, with the net spin free. The atoms were held in that search, so it can miss a state that is lower only once they have moved. For the states that count it found none more than 0.03 eV lower.", "With r²SCAN, VASP also relaxed the states that are stable or nearly so in a larger supercell, of 252 atoms whose images lie 14.5 Å apart, and corrected them likewise. That changed their energies by +0.04 eV at +3, +0.02 eV at +2, −0.03 eV at +1, −0.05 eV at 0, +0.02 eV at −1, +0.02 eV at −2, +0.19 eV at −3, +0.26 eV at −4 and +0.19 eV at −5. HSE06 wasn't run in that cell, and its energies at those charges are given the same changes. Any other charge takes the change of the nearest one that was repeated.", "As the Fermi level rises through the gap, the defect's charge seems to go from +3 to +2, then +1, then −1, then −3, then −4, then −5. (+3/+2) lies 0.06 eV above the valence-band top and 7.18 eV below the conduction-band bottom. (+2/+1) lies 2.15 eV above the valence-band top and 5.10 eV below the conduction-band bottom. (+1/−1) lies 5.80 eV above the valence-band top and 1.45 eV below the conduction-band bottom. It takes more than one electron at once (negative U), and there the charge 0 lies 0.52 eV higher. (−1/−3) isn't settled, and came out 6.49 eV above the valence-band top and 0.76 eV below the conduction-band bottom. It takes more than one electron at once (negative U), and there the charge −2 lies 0.33 eV higher. (−3/−4) isn't settled, and came out 6.98 eV above the valence-band top and 0.27 eV below the conduction-band bottom. (−4/−5) isn't settled, and came out 7.02 eV above the valence-band top and 0.23 eV below the conduction-band bottom.", "Counting from the valence-band top, the study from r²SCAN's energies, in the same gap, has (+3/+2) at 0.47 eV; (+2/+1) at 2.08 eV; (+1/−1) at 5.63 eV; (−1/−3) at 6.39 eV; (−3/−4) at 6.93 eV; (−4/−5) at 6.96 eV. Not all of that study's levels are settled.", "At a charge of +1, it has 4 O at 1.94 to 2.07 Å. At a charge of +2, with one unpaired electron and 70% of the atoms' spin on one Cu, it has 5 O at 1.85 to 2.15 Å. At a charge of +3, with two unpaired electrons and 51% of the atoms' spin on one Cu, it has 6 O at 1.89 to 1.99 Å. At a charge of −1, it has 3 O at 2.07 to 2.20 Å, 1 Si at 2.24 Å and 1 Hf at 2.50 Å, and one O atom has moved 1.4 Å away from it. At a charge of −3, it has 3 O at 1.96 to 2.22 Å and 1 Si at 2.27 Å, and one O atom has moved 1.3 Å away from it.", "The defect's own relaxation in HSE06 gained 0.05 eV at +3, 0.02 eV at +2, 0.01 eV at +1, 0.02 eV at 0, 0.03 eV at −1, 0.03 eV at −2, 0.03 eV at −3, 0.03 eV at −4 and 0.05 eV at −5.", "At a charge of +2 the defect can capture an electron from the conduction-band bottom, which frees 5.10 eV. The atoms then move, by 5.6 amu^½ Å in mass-weighted distance, and give 1.45 eV to phonons, so the emission peaks at 3.65 eV. Of that relaxation, 0.36 eV is the correction for the cell's size, mostly for the ions' polarisation beyond it. The motion and its forces are only those within the cell. By the forces that set off that motion, the phonons' mean energy is 70 meV. That makes the band 0.75 eV wide at half its height in the cold, and 0.80 eV at 300 K. The two states' parabolas cross 2.3 eV up, which is the classical barrier to capture without light. Any error in HSE06's gap passes into these energies. Stiff modes rule the phonons' mean energy, and far softer ones the atoms' motion, so that Huang–Rhys factor can't be trusted. This isn't the light of a transition within Cu's own d or f shells, which wasn't calculated. This hybrid's light, as it's calculated here, wasn't checked against measurement.", "At a charge of +3 at least one starting structure didn't settle, or moved atoms too far out for this cell, and is left out. Where Cu has a partly filled d or f shell, its levels are less sure, since its starting structures and spins come from semilocal functionals, and a hybrid too can misplace such a shell. That near the valence-band top, and at so high a charge, (+3/+2) may not lie in the gap at all, given the error of the correction for the cell's size. That near the conduction-band bottom, and at so high a charge, (−3/−4) and (−4/−5) may not lie in the gap at all, given the error of the correction for the cell's size. At a charge of −5 the correction for the cell's size is 3.1 eV. It takes the charge as a point, and hasn't been tested here at so high a charge, so what rests on that state is less sure than usual. The search stops at a charge of −5, though the defect may have room for more electrons. So a level may be missing where the Fermi level is high.", "In the study in r²SCAN, the last hole at a charge of +3 is bound hardly more deeply, if at all, than one that traps itself in the perfect crystal, which gains 0.36 eV with its self-interaction avoided. So it may belong or pass to the host, and that charge may not be stable. HSE06 often makes so wide a gap too narrow, by a few tenths of an eV or, in the widest, by over 2 eV, so levels may lie further from one edge or both than is given, and one just inside the true gap may be missed."], "on DD-RSH-CAM": ["Our DFT code then relaxed the perfect cell and ten of the defect's structures in DD-RSH-CAM, on the same lattice. The perfect cell's atoms moved by up to 0.01 Å, which gained 0.30 eV, and the defect's structures were given the same moves beforehand. The valence-band top and the gap of 8.89 eV are DD-RSH-CAM's by our DFT code for the crystal's own cell, whose atoms were relaxed likewise, but on a k-mesh and with its symmetry kept. That narrowed the gap by 0.03 eV. DD-RSH-CAM's share of exact exchange falls from 100% at short range to 27% at long range, which is the inverse of the crystal's electronic permittivity, and is half way between at 0.3 Å. Where a band edge is made of d levels whose shell isn't full, DD-RSH-CAM's gap can be far too wide: by 1 to 3 eV in the monoxides from MnO to NiO (Liu et al., 2020, J. Phys.: Condens. Matter 32, 015502). In our tests it is 0.7 eV too wide in TiO₂, whose shell is empty, and in LiCoO₂, whose cobalt has no moment, it is 6.5 eV where HSE06 gives 4.2.", "The study in r²SCAN has these doubts. A charge more negative than −1 would be unusual for this defect, and isn't counted. Its last electrons may be trapped on the host's atoms beside it. Whether a charge more negative than −1 is stable isn't known, since that turns on an energy that this method can't give. The hybrid started only from its structures, so a level beside a charge of −3 isn't settled here either.", "At each structure's end our DFT code searched for a lower electronic state, with the net spin free. The atoms were held in that search, so it can miss a state that is lower only once they have moved. For the states that count it found none more than 0.03 eV lower.", "With r²SCAN, VASP also relaxed the states that are stable or nearly so in a larger supercell, of 252 atoms whose images lie 14.5 Å apart, and corrected them likewise. That changed their energies by +0.04 eV at +3, +0.02 eV at +2, −0.03 eV at +1, −0.05 eV at 0, +0.02 eV at −1, +0.02 eV at −2, +0.19 eV at −3, +0.26 eV at −4 and +0.19 eV at −5. DD-RSH-CAM wasn't run in that cell, and its energies at those charges are given the same changes. Any other charge takes the change of the nearest one that was repeated.", "As the Fermi level rises through the gap, the defect's charge seems to go from +3 to +2, then +1, then −1, then −3, then −5. (+3/+2) lies 0.80 eV above the valence-band top and 8.09 eV below the conduction-band bottom. (+2/+1) lies 4.11 eV above the valence-band top and 4.78 eV below the conduction-band bottom. (+1/−1) lies 7.18 eV above the valence-band top and 1.72 eV below the conduction-band bottom. It takes more than one electron at once (negative U), and there the charge 0 lies 0.36 eV higher. (−1/−3) isn't settled, and came out 7.71 eV above the valence-band top and 1.18 eV below the conduction-band bottom. It takes more than one electron at once (negative U), and there the charge −2 lies 0.30 eV higher. (−3/−5) isn't settled, and came out 8.13 eV above the valence-band top and 0.76 eV below the conduction-band bottom. It takes more than one electron at once, but there the charge −4 lies 0.05 eV higher, so near that a negative U isn't shown.", "Counting from the valence-band top, the study from r²SCAN's energies, in HSE06's gap of 7.2 eV, has (+3/+2) at 0.47 eV; (+2/+1) at 2.08 eV; (+1/−1) at 5.63 eV; (−1/−3) at 6.39 eV; (−3/−4) at 6.93 eV; (−4/−5) at 6.96 eV. That puts (+3/+2) 6.77 eV, (+2/+1) 5.17 eV, (+1/−1) 1.61 eV, (−1/−3) 0.85 eV, (−3/−4) 0.32 eV and (−4/−5) 0.28 eV below HSE06's conduction-band bottom. Not all of that study's levels are settled.", "At a charge of +1, it has 4 O at 1.94 to 2.06 Å. At a charge of +2, with one unpaired electron and 83% of the atoms' spin on one Cu, it has 6 O at 1.85 to 2.25 Å. At a charge of +3, with two unpaired electrons and 64% of the atoms' spin on one Cu, it has 6 O at 1.87 to 1.97 Å. At a charge of −1, it has 4 O at 2.07 to 2.52 Å, 1 Si at 2.24 Å and 1 Hf at 2.50 Å, and one O atom has moved 1.4 Å away from it. At a charge of −3, it has 3 O at 1.97 to 2.23 Å and 1 Si at 2.29 Å, and one O atom has moved 1.4 Å away from it.", "The defect's own relaxation in DD-RSH-CAM gained 0.19 eV at +3, 0.04 eV at +2, 0.02 eV at +1, 0.03 eV at 0, 0.06 eV at −1, 0.10 eV at −2, 0.09 eV at −3, 0.09 eV at −4 and 0.15 eV at −5.", "At a charge of +2 the defect can capture an electron from the conduction-band bottom, which frees 4.78 eV. The atoms then move, by 5.6 amu^½ Å in mass-weighted distance, and give 1.46 eV to phonons, so the emission peaks at 3.33 eV. Of that relaxation, 0.37 eV is the correction for the cell's size, mostly for the ions' polarisation beyond it. The motion and its forces are only those within the cell. By the forces that set off that motion, the phonons' mean energy is 73 meV. That makes the band 0.77 eV wide at half its height in the cold, and 0.81 eV at 300 K. The two states' parabolas cross 1.9 eV up, which is the classical barrier to capture without light. Any error in DD-RSH-CAM's gap passes into these energies. Stiff modes rule the phonons' mean energy, and far softer ones the atoms' motion, so that Huang–Rhys factor can't be trusted. This isn't the light of a transition within Cu's own d or f shells, which wasn't calculated. This hybrid's light, as it's calculated here, wasn't checked against measurement.", "At a charge of +3 at least one starting structure didn't settle, or moved atoms too far out for this cell, and is left out. Where Cu has a partly filled d or f shell, its levels are less sure, since its starting structures and spins come from semilocal functionals, and a hybrid too can misplace such a shell. At a charge of −5 the correction for the cell's size is 3.2 eV. It takes the charge as a point, and hasn't been tested here at so high a charge, so what rests on that state is less sure than usual. The search stops at a charge of −5, though the defect may have room for more electrons. So a level may be missing where the Fermi level is high.", "In the study in r²SCAN, the last hole at a charge of +3 is bound hardly more deeply, if at all, than one that traps itself in the perfect crystal, which gains 0.36 eV with its self-interaction avoided. So it may belong or pass to the host, and that charge may not be stable.", "No charge more positive than +3 was calculated, though it may reach one, so a level may be missing, and the formation energy too high."]}, "run_times": ["HSE06 single point, with a search for lower states, in our DFT code, 2 runs (96 to 97 atoms): 483 to 658 s each on 8 vCPUs (AMD EPYC, Intel Xeon).", "HSE06 relaxation, with a search for lower states, in our DFT code, 12 runs (96 to 97 atoms): 410 to 6,969 s each on 8 vCPUs (AMD EPYC, Intel Xeon).", "HSE06 band edges of the host in our DFT code (12 atoms): 18 s on 16 vCPUs (AMD EPYC).", "HSE06 relaxation of the host's own cell in our DFT code (12 atoms): 39 s on 8 vCPUs (AMD EPYC).", "HSE06 band edges of the host in our DFT code (12 atoms): 88 s on 8 vCPUs (Intel Xeon).", "DD-RSH-CAM single point, with a search for lower states, in our DFT code, 2 runs (96 to 97 atoms): 514 to 839 s each on 8 vCPUs (AMD EPYC, Intel Xeon).", "DD-RSH-CAM relaxation, with a search for lower states, in our DFT code, 12 runs (96 to 97 atoms): 620 to 25,861 s each on 8 vCPUs (AMD EPYC, Intel Xeon).", "DD-RSH-CAM band edges of the host in our DFT code (12 atoms): 33 s on 16 vCPUs (AMD EPYC).", "DD-RSH-CAM relaxation of the host's own cell in our DFT code (12 atoms): 637 s on 8 vCPUs (Intel Xeon).", "DD-RSH-CAM band edges of the host in our DFT code (12 atoms): 148 s on 8 vCPUs (Intel Xeon).", "HSE06 single point of a reference in our DFT code (1 atoms): 38 s on 8 vCPUs (AMD EPYC).", "r²SCAN single point, with a search for lower states, in our DFT code, 8 runs (96 to 97 atoms): 58 to 253 s each on 8 vCPUs (AMD EPYC, Intel Xeon).", "r²SCAN single point of a reference in our DFT code (1 atoms): 4 s on 8 vCPUs (AMD EPYC).", "G₀W₀ of the host in our DFT code (12 atoms): 10 s on 16 vCPUs (AMD EPYC).", "G₀W₀ of a doped supercell in our DFT code, 4 runs (97 atoms): 78 to 149 s each on 16 vCPUs (AMD EPYC, Intel Xeon)."]}